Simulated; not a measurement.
{"step": "COH* → CO* + H*", "face": "δ-Ni₂Si(100)", "about": "Part of a network of reactions for the thermal atomic layer deposition of Ni2Si on itself. The slab was cut from the crystal at rev-vdW-DF2's lattice (a = 5.016, b = 3.715, c = 7.040 Å), and is 6.9 Å thick, with its lowest 44% of atoms held and Ni outermost. In rev-vdW-DF2 it had the lowest surface energy, by only 1 to 3%, of 57 endings of 9 low-index faces that aren't polar, each in its smallest cell, at chemical potentials midway between those of the film's equilibria with its two neighbouring solids. In rev-vdW-DF2's tests of this slab with Cl, CO and an adatom, a finer k-mesh than the energies' moved an energy of adsorption by up to 0.007 eV (0.5%), a wider cell (where the site was the same) by 0.009 eV (0.7%), and more held layers by 0.07 eV (5.0%), where the percentages are of those energies' mean size. The film is taken to be this form of the crystal, though it may grow in another, or be amorphous.", "method": "Plane-wave PAW DFT in our DFT code. rev-vdW-DF2 made the structures and vibrations, from starts that learned potentials proposed, and r²SCAN+rVV10, optB88-vdW and RPBE are single points on those structures. optB88-vdW is close kin to rev-vdW-DF2, so their agreement shows little, and RPBE has no dispersion, so it binds large fragments too weakly. A star marks what is adsorbed. Each fragment is alone in its cell on a clean face, where a film that grows is crowded and rough. Energies are electronic, with no zero-point energy unless they say so. The slab is Ni48Si24, with its lowest 32 atoms held, in a cell of 1.05 nm² by 22.5 Å, with a dipole correction. Its k-mesh is 2×2 shifted for structures and 3×3 for energies, which are extrapolated from a Gaussian smearing of 0.2 eV. Each energy had a search for lower electronic states. rev-vdW-DF2's also tested for a magnet, and the other methods have spin only where it found one. Wavenumbers are with the slab held still, so by the reduced mass the stretch of a bond to one of its atoms is too low, by up to about half where that atom is much the lighter. Reactants and products are each at their lowest found, and apart, from runs that aren't among those timed here. Atoms count as bonded within 1.22 times the sum of their covalent radii plus 0.1 Å, and hollows of different stacking aren't told apart.", "search": "The learned potential PET-MAD began 18 scans and 40 guesses with the bonds half made, and refined the lowest, which it also tried at 24 other places. Another learned potential climbed from 32 copies of the lowest tops. DFT tried 2 of the lowest paths, and a lower one may exist. Moves between sites and conformers are taken to be faster than the step. One calculator jumped between all these structures, which is the likely cause of any warning on its trajectory's energy.", "known_errors": ["Against 15 barriers of small molecules on Ru, Rh, Ir and NiAl, derived from measurements (three are those of functionals that match molecular beams, one of them RPBE), the mean absolute error was 0.41 eV (46% of the mean size) in rev-vdW-DF2, 0.50 (55%) in r²SCAN+rVV10, 0.35 (39%) in optB88-vdW and 0.16 (18%) in RPBE. On average rev-vdW-DF2 put the 7 from the gas 0.56 eV (77%) too low, the 5 splittings on the surface 0.29 eV (31%) too low and the 3 recombinations 0.28 eV (22%) too high. In rev-vdW-DF2, 29 differences between them of over 0.2 eV (0.87 on average) were 58% off, and 86% had the right sign. So rev-vdW-DF2 missed our pass mark (0.2 eV and 25%, with differences under 50% off and 85% right in sign). RPBE met it. Trends between faces are barely tested. No measured case had a halogen, a precursor or a large ligand, or was on Mo or a silicide.", "A random 162 steps were searched again on PET-MAD alone, about three times as hard and from another seed. In rev-vdW-DF2 its top was over 0.1 eV lower (about 14% of a typical barrier) in 24, and that much higher in 11. Only 10 of the lower ones were converged saddles that lead to the products, and those were at most 0.5 eV lower.", "As a test of the program alone, VASP made r²SCAN+rVV10 single points on the same structures for 1099 steps of smaller fragments without spin. Its barriers differed from our DFT code's by a mean 0.004 eV (0.6% of their mean size), and by at most 0.03."], "outcome": "The top is a saddle that was converged on DFT's forces, with a negative curvature along its mode. DFT relaxations from its two sides gave the structures before and after it. Those could stop at 0.05 eV/Å, so either may be a shelf and no true minimum.", "top_above_the_reactants_eV": {"rev-vdW-DF2": 0.49, "r²SCAN+rVV10": 0.61, "optB88-vdW": 0.53, "RPBE": 0.53, "range": "0.12 eV, 22% of their mean size (0.12 eV without RPBE)"}, "reaction_energy_eV": {"rev-vdW-DF2": -1.57, "r²SCAN+rVV10": -1.61, "optB88-vdW": -1.62, "RPBE": -1.72, "range": "0.15 eV, 9% of their mean size (0.05 eV without RPBE)", "signs": "agree"}, "rates": {"about": "By transition-state theory, at kT/h over the highest in free energy of the top and the two sides, with no tunnelling, diffusion or count of equivalent paths. Where two fragments meet, a constant is per site, and is to be multiplied by both coverages. The adsorbate's atoms vibrate harmonically on a rigid slab, with imaginary modes and those under 50 cm⁻¹ raised to that, which understates the entropy of what is loosely bound.", "°C": [200, 300, 400], "forward": {"rev-vdW-DF2_zero_point_change_to_the_top_eV": -0.19, "rev-vdW-DF2_prefactor_over_the_top_at_300_°C_per_s": "5.0e+12", "log10_rate_constant_per_s": {"rev-vdW-DF2": [9.4, 10.0, 10.5], "r²SCAN+rVV10": [8.1, 9.0, 9.6], "optB88-vdW": [8.9, 9.6, 10.1], "RPBE": [9.0, 9.7, 10.2], "range": [1.3, 1.0, 0.9], "range_without_RPBE": [1.3, 1.0, 0.9]}}, "backward": {"rev-vdW-DF2_zero_point_change_to_the_top_eV": -0.08, "rev-vdW-DF2_prefactor_over_the_top_at_300_°C_per_s": "1.0e+12", "log10_rate_constant_per_s": {"rev-vdW-DF2": [-9.1, -5.4, -2.8], "r²SCAN+rVV10": [-10.8, -6.8, -4.0], "optB88-vdW": [-10.1, -6.2, -3.5], "RPBE": [-11.2, -7.1, -4.2], "range": [2.1, 1.7, 1.4], "range_without_RPBE": [1.7, 1.4, 1.2]}}}, "in_rev-vdW-DF2": {"apart": {"COH*": "C to 2 Ni and 1 Si", "CO*": "C to 1 Ni", "H*": "H to 2 Ni"}, "along_the_path": {"before": {"eV_against_the_top_on_the_structures_mesh": -0.38, "parting_O2–H3_Å": 0.98, "bonded": "C to 2 Ni"}, "top": {"eV_against_the_top_on_the_structures_mesh": 0.0, "parting_O2–H3_Å": 1.18, "bonded": "C to 2 Ni"}, "after": {"eV_against_the_top_on_the_structures_mesh": -1.77, "parting_O2–H3_Å": 3.75, "bonded": "C to 2 Ni; H to 2 Ni"}}, "at_the_top": {"bonds_to_the_slab_Å": {"C1–Ni(s)": [1.85, 1.89]}, "own_bonds_Å": {"C1–O2": 1.26, "O2–H3": 1.18}, "bader_charge_e": -0.29, "bader_charges_e": {"C1": 0.43, "O2": -1.08, "H3": 0.35}, "work_function_eV": {"clean": 4.95, "with_it": 5.12}, "d_band_centre_of_the_bonded_atoms_when_clean_eV": -1.48, "largest_move_of_a_slab_atom_Å": 0.5, "wavenumbers_cm-1": "1154i 151 183 312 392 434 519 1117 1511", "structure_Å": "C1 0.00 0.00 1.07; O2 -0.54 0.90 1.77; H3 -1.03 1.69 1.05; Ni(s) 1.19 0.20 -0.39; Ni(s) -0.47 -1.50 0.10"}}, "run_times": ["a search for a fragment's poses with the learned potential PET-MAD (75 atoms): 189 s on 16 vCPUs (AMD EPYC).", "a search for a step's saddles with the learned potential PET-MAD (75 atoms): 1,070 s on 16 vCPUs (AMD EPYC).", "rev-vdW-DF2 search for a saddle and its ends in our DFT code, with the learned potential PET-MAD choosing the steps, 2 runs (75 atoms): 128 to 455 s each on 16 vCPUs (AMD EPYC).", "rev-vdW-DF2 relaxation of a slab in our DFT code (72 atoms): 23 s on 16 vCPUs (AMD EPYC).", "rev-vdW-DF2 single point on a slab in our DFT code, with a search for lower electronic states, 3 runs (72 to 75 atoms): 21 to 306 s each on 16 vCPUs (AMD EPYC).", "r²SCAN+rVV10 single point on a slab in our DFT code, with a search for lower electronic states, 2 runs (72 to 75 atoms): 89 to 104 s each on 16 vCPUs (AMD EPYC).", "optB88-vdW single point on a slab in our DFT code, with a search for lower electronic states, 2 runs (72 to 75 atoms): 32 s each on 16 vCPUs (AMD EPYC).", "RPBE single point on a slab in our DFT code, with a search for lower electronic states, 2 runs (72 to 75 atoms): 26 to 38 s each on 16 vCPUs (AMD EPYC).", "searches for saddles and their ends with a learned potential, and not DFT (75 atoms): 24 s on one shared H100.", "rev-vdW-DF2 force constants of an adsorbate by finite differences in our DFT code (75 atoms): 223 s on 16 vCPUs (AMD EPYC)."]}